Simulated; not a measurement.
{"formula": "MgNiCo2O6", "space_group": "P-1", "property": "refractive index and optical absorption", "method": {"name": "r²SCAN+U by independent particles, moved to HSE06's gap, without excitons, local fields, phonons or spin–orbit coupling", "program": "dft", "known_error": "We have no test on magnets, and in our tests on 54 other crystals with direct gaps over 1.2 eV, it missed the refractive index measured below the gap by 3% on average."}, "notes": ["In a magnet one shift for all transitions is crude, and those within an ion's own shell, which colour many such crystals, are missing.", "The onsets share the error of HSE06's gap. In our tests on 44 magnetic insulators of 3d metals, HSE06 missed the measured gap, mostly an edge of absorption, by 0.7 eV on average, and was usually too wide.", "The remaining notes are on the crystal's structure and ground state.", "The crystal's structure is within 0.1 Å of space group C2/m.", "In our tests on oxides, the gap in r²SCAN with a U missed measured ones by 0.5 eV on average, and was about as often too wide as too narrow.", "r²SCAN+U can choose the wrong magnetic order, or give one to a crystal that really has none.", "With a U, an order of the d orbitals can distort a crystal far more than it really does."], "values": {"refractive_index_at_long_wavelengths": 2.51, "electronic_permittivity": 6.29, "refractive_index_at_589_nm": 3.09, "refractive_index_at_589_nm_by_polarisation": {"at 32° from c": 2.45, "at 55° from a": 2.8, "at 37° from a": 3.86}, "birefringence_at_long_wavelengths": 0.587, "birefringence_at_589_nm": 1.417, "abbe_number": null, "onset_of_direct_absorption_at_1_per_μm_eV": 2.11, "onset_above_band_gap_eV": 0.11, "onset_of_direct_absorption_at_10_per_μm_eV": 2.22, "direct_absorption_at_589_nm_per_μm": 0, "efficiency_of_an_ideal_solar_cell_0.5_μm_thick_by_direct_absorption_percent": 18.9}, "structure": {"cell": {"a": 2.852, "b": 5.914, "c": 6.335, "alpha": 103.28, "beta": 102.42, "gamma": 90.19}, "sites": [["Mg", "1a", 0, 0, 0], ["Ni", "1c", 0, 0.5, 0], ["Co", "2i", 0.32, 0.176, 0.6522], ["O", "2i", 0.1498, 0.6241, 0.3345], ["O", "2i", 0.1789, 0.0417, 0.3454], ["O", "2i", 0.4898, 0.2389, 0.9643]], "relaxed_in": "r²SCAN+U (U = 2.4 eV on Ni and 2.3 eV on Co)", "starting_structure": "a calculated one from the Materials Project"}, "ground_state": {"method": "r²SCAN+U", "program": "dft", "energy_above_hull_meV_per_atom": 133, "magnetic_order": "antiferromagnetic"}, "notes_on_the_results": {"notes": ["Every transition is moved up by 0.97 eV, which makes the least direct gap 2.11 eV, as in HSE06. The band gap in HSE06 is 2.00 eV, and without phonons nothing is absorbed between the two.", "The transition across r²SCAN+U's least direct gap is weak: its Kane energy 2|p|²/m is 0.05 eV, as a mean over polarisations. No transition at that point up to 3.0 eV higher has a mean Kane energy of 1 eV.", "Some polarisation reaches 1 per μm at 2.11 eV, and at 2.30 eV all of them do, a spread of 0.18 eV. The first polarisation lies at 44° from a and the last at 42° from b, 85° apart.", "Up to 9 eV, the mean ε₂, smoothed by 0.1 eV, has peaks of 2.9 at 2.3 eV and 7.9 at 3.6 eV.", "The mean index doesn't rise from 656 nm to 486, where it is 2.81 and 2.78, so it has no Abbe number.", "Sunlight (AM1.5G) offers 14.6 mA/cm² above the band gap of 2.00 eV, of which a film 500 nm thick on a mirror, with no reflection at its front, absorbs 12.1 by direct transitions. With only the radiative loss of a perfect absorber with that gap, a film's efficiency would be 18.9%.", "The remaining notes are on the crystal's structure and ground state.", "The crystal's relaxation began in space group C2/m with 10 atoms in the primitive cell, and didn't keep that symmetry.", "Another structure of this formula, one from the Materials Project in space group Cm, lies 8 meV per atom below the crystal."]}, "run_times": {"this_property": ["HSE06 single point with band energies (20 atoms, 48 k-points, bands at 5 k-points, spin-polarised): 43 s on 16 vCPUs (AMD EPYC).", "r²SCAN+U single point with independent-particle optics (20 atoms, 210 k-points, 105-point k-mesh for the optics, 178 bands, k·p interpolation between the k-points, spin-polarised): 1.8 min on 16 vCPUs (AMD EPYC).", "r²SCAN+U single point with independent-particle optics (20 atoms, 210 k-points, 1 k-point for the optics, 55 empty bands, spin-polarised): 2.6 min on 16 vCPUs (AMD EPYC).", "Together these used 81 vCPU-minutes."]}}